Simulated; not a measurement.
{"material": "amorphous SiO₂/largely crystalline HfO₂ with an oxide layer of 75% Sn and 25% Mo", "family": "dipole layers between amorphous silica and largely crystalline hafnia", "design": {"dopant": "Sn", "codopant": "Mo", "share": 25}, "added_cations_1e14_per_cm2": {"Mo": 1.81, "Sn": 5.44}, "method": "Learned potentials made this structure. NEP89 quenched the two films, and PET-MAD relaxed them, and then, with every mass set to 25 u, melted the middle of the stack at 5000 K, held it at 3200 K for 4.5 ps, cooled it to 1400 K in 9 ps and then to 100 K, and relaxed it. r²SCAN at 500 eV (PAW, Γ point, dipole correction) then relaxed it for up to 12 steps, towards 0.12 eV/Å. Atoms tagged 0 stayed where the potentials put them, and those tagged 2 moved as one body. The undoped stacks' and crystalline oxides' values were calculated beforehand in the DFT code, with the same PAW files. A threshold shift is the vacuum step of a blank, which is the same stack with a layer of HfO₂, less this stack's.", "check_against_measurements": "This method missed its check: for six elements, differences between mean shifts were 0.32 V off, where 0.25 was allowed and predicting no change gives 0.44. That supports a large change's direction, and not its size. The other quantities are unchecked. No measured shift was compared for Mo. No measured shift was compared for Sn.", "limits": "There is no silicon channel, gate metal or fixed charge, and the layer was put at the interface by hand. The potentials have no explicit long-range electrostatics. PET-MAD's energies favour large dipoles more than r²SCAN's do, so it probably exaggerates differences between layers. The slab's free faces can set its gap. The melt's height is fixed by an assumed volume for each oxide, which the added thickness mostly repeats.", "note": "This is one small glass. Its step scatters from glass to glass by 0.6 to 1.2 V, depending on the layer, so only the mean of many is a prediction. A state's shares are as the DFT code divides it among the atoms, and another division would give other shares.", "zero_of_the_shifts": "The blank only adds HfO₂ to HfO₂, which should shift nothing, yet its vacuum step lies 0.26 ± 0.05 V from that of the stack with no layer, for an unknown cause. So the zero of these shifts is unsure by about that much, and those from the blank were mostly more negative than the measured ones. This layer's mean shift is negative from the blank and positive from the stack with no layer, so the calculation doesn't show which way it moves a threshold.", "threshold_shift_of_all_cells_V": {"mean": -0.128, "standard_error": 0.074, "cells": 120, "mean_from_the_stack_with_no_layer": 0.146}, "r2SCAN": {"vacuum_step_hafnia_less_silica_eV": -2.077, "slab_gap_eV": 1.741, "highest_filled_state_shares": {"O": 0.95, "Si": 0.0, "Hf": 0.05, "Mo": 0.0, "Sn": 0.0}, "lowest_empty_state_shares": {"O": 0.39, "Si": 0.0, "Hf": 0.04, "Mo": 0.55, "Sn": 0.02}, "threshold_shift_V": 0.932, "largest_force_left_eV_per_angstrom": 0.117, "dopants": {"Mo": {"effective_coordination_number": 4.8, "oxygen_bond_angstrom": 1.835, "share_of_its_oxygens_on_Si": 0.1, "share_of_its_oxygens_on_Hf": 0.6}, "Sn": {"effective_coordination_number": 4.54, "oxygen_bond_angstrom": 1.991, "share_of_its_oxygens_on_Si": 0.48, "share_of_its_oxygens_on_Hf": 0.44}}, "Si_O_Si_bridges": 40, "oxygens_on_one_Si": 16, "O_O_bonds": 0}, "structure_from_the_learned_potentials": {"cell_angstrom": [10.5, 10.5, 30.0], "elements": "O O O O O O O O O Si O O Si Si O Si Si Si O O O O O O O Si O O O O O Si O O O O O O O O O O Si Si Si O Si O O O Si O O O Si Si O O Si Si Si O Si O Si Si O O Si O Si Si O Hf O O Hf Hf Hf O O Hf Hf O O O O Hf O O O O Hf Hf Hf Hf Hf O O O O Hf Hf O O O Hf O Hf O O O Hf Hf O O Hf O O Hf O Hf O O O Hf Hf O O O O O O Hf O O O O O O O O O O O O O Mo O O Sn O Sn O O O O Sn Sn O O O Sn Sn O Mo O O O O", "tags": "01101110110101000101001000100111001000011100110111111101000100000100111121112212122111121122111111222112222212221121222222121221111122122212111111111111111111111111111111", "positions_angstrom": [[2.528, 2.356, 7.917], [3.397, 9.274, 10.122], [8.971, 10.22, 10.92], [9.384, 2.866, 5.644], [5.192, 9.973, 14.73], [0.769, 4.335, 11.911], [10.37, 4.775, 14.211], [5.701, 1.542, 8.303], [4.138, 2.188, 10.502], [2.095, 8.35, 9.888], [9.777, 0.232, 5.914], [2.166, 7.101, 10.911], [1.121, 2.605, 8.691], [8.885, 8.386, 16.538], [4.651, 5.591, 5.375], [5.046, 5.304, 8.529], [5.757, 1.38, 6.69], [9.868, 9.389, 9.898], [10.267, 6.33, 7.73], [5.323, 4.689, 15.183], [6.161, 8.542, 8.032], [0.676, 4.146, 8.535], [2.124, 9.869, 14.354], [8.3, 8.687, 6.363], [2.06, 7.514, 8.515], [2.782, 2.344, 6.299], [4.4, 0.238, 12.192], [6.246, 7.569, 5.589], [6.214, 5.723, 7.497], [9.31, 6.262, 12.24], [0.975, 9.52, 10.043], [0.174, 5.552, 12.855], [2.756, 3.814, 5.611], [6.211, 10.37, 6.215], [6.643, 1.836, 10.672], [10.495, 1.789, 7.85], [9.468, 9.701, 8.369], [2.093, 6.323, 6.206], [4.251, 1.66, 6.077], [5.741, 8.864, 10.772], [1.166, 2.258, 10.267], [7.339, 7.034, 10.22], [6.706, 8.83, 6.535], [8.045, 3.649, 6.231], [4.322, 9.295, 11.444], [5.15, 2.858, 12.953], [3.29, 5.213, 6.193], [9.74, 7.814, 10.204], [9.24, 2.856, 11.164], [4.906, 6.655, 9.439], [4.19, 1.86, 12.091], [5.574, 4.007, 9.346], [7.944, 4.0, 15.164], [1.336, 6.662, 13.197], [1.117, 7.121, 7.244], [6.48, 3.765, 15.749], [1.428, 1.684, 5.65], [7.371, 4.934, 5.403], [9.78, 4.975, 8.496], [0.313, 2.801, 11.558], [6.162, 5.963, 5.892], [6.855, 2.518, 6.254], [9.676, 9.382, 6.798], [8.59, 4.231, 7.671], [10.389, 1.69, 6.218], [6.067, 7.813, 9.548], [3.717, 4.89, 7.723], [0.492, 8.458, 6.553], [8.825, 6.615, 10.714], [9.192, 5.266, 9.933], [5.537, 2.412, 9.668], [2.751, 6.874, 12.4], [3.531, 9.131, 24.625], [1.86, 2.988, 16.772], [2.18, 5.813, 18.948], [3.909, 3.001, 17.717], [1.782, 2.73, 24.195], [1.783, 7.979, 24.193], [1.658, 7.072, 20.335], [7.034, 6.69, 24.562], [5.834, 3.326, 19.828], [3.531, 5.315, 23.095], [5.282, 7.978, 24.194], [1.689, 3.359, 18.933], [7.7, 1.064, 13.541], [0.002, 4.204, 17.294], [5.013, 0.572, 18.884], [0.036, 0.066, 23.094], [7.771, 8.244, 17.721], [2.799, 2.306, 12.908], [0.03, 3.881, 24.619], [5.281, 9.446, 22.805], [3.528, 4.38, 19.332], [5.078, 1.611, 20.607], [5.208, 7.055, 20.498], [0.198, 9.921, 18.835], [4.669, 1.306, 16.946], [6.981, 5.552, 20.906], [0.033, 6.692, 24.561], [3.534, 1.441, 24.567], [1.783, 4.195, 22.803], [6.844, 9.589, 18.832], [3.449, 9.538, 19.268], [8.785, 9.45, 22.801], [1.785, 1.468, 22.613], [8.786, 6.72, 22.607], [8.782, 2.728, 24.188], [0.033, 9.133, 24.619], [8.958, 1.416, 20.439], [7.03, 3.879, 24.614], [5.279, 1.467, 22.607], [7.034, 1.44, 24.558], [8.714, 7.004, 20.509], [1.61, 1.753, 20.413], [5.282, 6.718, 22.61], [2.066, 0.535, 18.816], [5.281, 2.729, 24.188], [8.782, 4.198, 22.8], [8.788, 1.47, 22.605], [0.032, 5.314, 23.093], [1.785, 6.717, 22.61], [7.033, 0.063, 23.092], [0.164, 0.236, 21.001], [3.532, 3.882, 24.621], [3.132, 1.555, 15.682], [7.032, 5.315, 23.093], [3.532, 0.064, 23.099], [8.682, 10.235, 19.299], [3.701, 8.252, 12.587], [5.133, 8.435, 18.945], [3.438, 8.071, 20.764], [3.522, 0.255, 20.981], [1.785, 9.443, 22.801], [8.784, 7.982, 24.19], [6.927, 0.656, 20.844], [3.532, 6.69, 24.565], [0.033, 1.44, 24.565], [5.28, 4.196, 22.799], [7.068, 8.14, 20.509], [7.033, 9.131, 24.618], [6.075, 2.182, 15.712], [8.321, 3.275, 19.563], [10.329, 1.547, 18.903], [10.497, 5.621, 20.79], [0.556, 1.912, 15.745], [8.54, 5.653, 18.914], [1.793, 8.521, 18.877], [6.937, 4.601, 19.126], [10.27, 8.132, 20.138], [3.73, 5.525, 21.006], [9.446, 5.028, 15.853], [6.551, 0.153, 17.033], [3.885, 4.102, 13.943], [10.498, 2.909, 20.981], [2.467, 4.143, 15.326], [8.258, 9.095, 15.206], [10.128, 9.274, 17.078], [1.568, 1.315, 14.195], [7.103, 0.16, 15.115], [3.568, 7.587, 15.316], [0.266, 1.642, 12.728], [5.336, 5.665, 18.933], [8.196, 1.318, 11.699], [10.281, 4.108, 19.349], [3.675, 5.583, 12.67], [3.602, 9.261, 15.246], [3.668, 9.803, 16.98], [3.411, 2.824, 20.661], [9.386, 6.911, 16.134], [6.76, 4.15, 17.372]]}, "structure_after_r2SCAN": {"cell_angstrom": [10.5, 10.5, 30.0], "elements": "O O O O O O O O O Si O O Si Si O Si Si Si O O O O O O O Si O O O O O Si O O O O O O O O O O Si Si Si O Si O O O Si O O O Si Si O O Si Si Si O Si O Si Si O O Si O Si Si O Hf O O Hf Hf Hf O O Hf Hf O O O O Hf O O O O Hf Hf Hf Hf Hf O O O O Hf Hf O O O Hf O Hf O O O Hf Hf O O Hf O O Hf O Hf O O O Hf Hf O O O O O O Hf O O O O O O O O O O O O O Mo O O Sn O Sn O O O O Sn Sn O O O Sn Sn O Mo O O O O", "tags": "01101110110101000101001000100111001000011100110111111101000100000100111121112212122111121122111111222112222212221121222222121221111122122212111111111111111111111111111111", "positions_angstrom": [[2.528, 2.356, 7.917], [3.402, 9.272, 10.088], [8.984, 10.272, 10.906], [9.384, 2.866, 5.644], [5.085, 9.916, 14.625], [0.76, 4.364, 11.854], [10.34, 4.694, 14.142], [5.701, 1.542, 8.303], [4.094, 2.183, 10.435], [2.08, 8.376, 9.864], [9.777, 0.232, 5.914], [2.104, 7.15, 10.913], [1.121, 2.605, 8.691], [8.732, 8.312, 16.353], [4.651, 5.591, 5.375], [5.046, 5.304, 8.529], [5.757, 1.38, 6.69], [9.873, 9.418, 9.895], [10.267, 6.33, 7.73], [5.231, 4.671, 15.104], [6.161, 8.542, 8.032], [0.676, 4.146, 8.535], [1.986, 9.798, 14.232], [8.3, 8.687, 6.363], [2.06, 7.514, 8.515], [2.782, 2.344, 6.299], [4.377, 0.244, 12.143], [6.246, 7.569, 5.589], [6.214, 5.723, 7.497], [9.297, 6.276, 12.238], [0.981, 9.561, 10.023], [0.153, 5.55, 12.828], [2.756, 3.814, 5.611], [6.211, 10.37, 6.215], [6.592, 1.847, 10.691], [10.495, 1.789, 7.85], [9.468, 9.701, 8.369], [2.093, 6.323, 6.206], [4.251, 1.66, 6.077], [5.735, 8.852, 10.772], [1.156, 2.252, 10.263], [7.349, 7.053, 10.206], [6.706, 8.83, 6.535], [8.045, 3.649, 6.231], [4.316, 9.298, 11.412], [5.057, 2.887, 12.871], [3.29, 5.213, 6.193], [9.752, 7.855, 10.243], [9.205, 2.912, 11.067], [4.906, 6.653, 9.445], [4.128, 1.855, 12.018], [5.571, 4.014, 9.352], [7.836, 3.928, 15.02], [1.318, 6.646, 13.206], [1.117, 7.121, 7.244], [6.375, 3.704, 15.626], [1.428, 1.684, 5.65], [7.371, 4.934, 5.403], [9.78, 4.975, 8.496], [0.271, 2.844, 11.502], [6.162, 5.963, 5.892], [6.855, 2.518, 6.254], [9.676, 9.382, 6.798], [8.59, 4.231, 7.671], [10.389, 1.69, 6.218], [6.069, 7.812, 9.538], [3.717, 4.89, 7.723], [0.492, 8.458, 6.553], [8.83, 6.643, 10.71], [9.206, 5.301, 9.929], [5.514, 2.419, 9.649], [2.709, 6.897, 12.379], [3.389, 9.02, 24.472], [1.748, 2.94, 16.641], [2.1, 5.727, 18.78], [3.781, 2.902, 17.586], [1.64, 2.619, 24.042], [1.641, 7.868, 24.039], [1.526, 6.952, 20.165], [6.892, 6.579, 24.408], [5.685, 3.207, 19.664], [3.389, 5.204, 22.941], [5.14, 7.867, 24.04], [1.556, 3.278, 18.809], [7.599, 1.069, 13.452], [-0.13, 4.136, 17.172], [4.866, 0.46, 18.73], [-0.106, -0.046, 22.941], [7.621, 8.157, 17.54], [2.72, 2.255, 12.824], [-0.112, 3.769, 24.465], [5.139, 9.334, 22.652], [3.412, 4.271, 19.192], [4.938, 1.495, 20.452], [5.068, 6.959, 20.35], [0.05, 9.823, 18.675], [4.548, 1.224, 16.8], [6.848, 5.43, 20.763], [-0.109, 6.58, 24.408], [3.392, 1.329, 24.414], [1.641, 4.083, 22.65], [6.707, 9.487, 18.666], [3.304, 9.429, 19.107], [8.643, 9.338, 22.648], [1.643, 1.357, 22.46], [8.644, 6.609, 22.454], [8.64, 2.617, 24.035], [-0.109, 9.021, 24.466], [8.803, 1.303, 20.298], [6.888, 3.768, 24.461], [5.137, 1.355, 22.454], [6.892, 1.328, 24.405], [8.589, 6.887, 20.354], [1.478, 1.647, 20.278], [5.14, 6.606, 22.456], [1.921, 0.441, 18.671], [5.139, 2.618, 24.035], [8.64, 4.086, 22.647], [8.646, 1.358, 22.452], [-0.11, 5.203, 22.94], [1.643, 6.605, 22.456], [6.891, -0.048, 22.939], [0.024, 0.129, 20.838], [3.39, 3.77, 24.468], [3.011, 1.484, 15.556], [6.89, 5.203, 22.94], [3.39, -0.048, 22.945], [8.543, 10.134, 19.142], [3.667, 8.277, 12.572], [5.0, 8.331, 18.803], [3.295, 7.962, 20.604], [3.384, 0.142, 20.83], [1.643, 9.332, 22.648], [8.642, 7.87, 24.036], [6.787, 0.542, 20.7], [3.39, 6.578, 24.412], [-0.109, 1.328, 24.412], [5.138, 4.084, 22.645], [6.946, 8.018, 20.342], [6.891, 9.019, 24.465], [5.944, 2.125, 15.569], [8.167, 3.16, 19.462], [10.175, 1.475, 18.752], [10.358, 5.495, 20.624], [0.455, 1.865, 15.617], [8.398, 5.537, 18.753], [1.642, 8.419, 18.727], [6.8, 4.506, 19.001], [10.126, 8.018, 19.99], [3.598, 5.42, 20.858], [9.326, 4.953, 15.72], [6.441, 0.1, 16.904], [3.8, 4.114, 13.852], [10.361, 2.792, 20.858], [2.388, 4.112, 15.233], [8.119, 9.067, 15.044], [9.989, 9.163, 16.922], [1.48, 1.25, 14.078], [6.972, 0.132, 14.984], [3.461, 7.498, 15.165], [0.152, 1.692, 12.677], [5.216, 5.569, 18.789], [8.193, 1.372, 11.65], [10.122, 3.95, 19.207], [3.648, 5.612, 12.607], [3.487, 9.172, 15.086], [3.53, 9.71, 16.819], [3.28, 2.712, 20.518], [9.211, 6.843, 15.901], [6.654, 4.035, 17.246]]}, "run_times": ["melt and quench of 2 cells with the learned potential PET-MAD, 64 runs (170 atoms): 3,435 to 5,877 s each on 4 vCPUs (AMD EPYC, Intel Xeon).", "r²SCAN relaxation, 128 runs (170 atoms): 149 to 1,060 s each on 16 vCPUs (AMD EPYC, Intel Xeon).", "HSE06 single point, 3 runs (170 atoms): 478 to 799 s each on 16 vCPUs (AMD EPYC, Intel Xeon)."]}